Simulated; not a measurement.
{"formula": "MnNi4Pt5", "space_group": "Pmmm", "property": "electric field gradients and quadrupole couplings", "method": {"name": "r²SCAN", "program": "our DFT code", "known_error": "These runs use our DFT code's usual PAW data, as the ground state did."}, "notes": ["The gradients are for atoms at rest. Vzz is the tensor's principal value of largest size. A coupling is the size of eQVzz/h, for the isotope's tabulated quadrupole moment Q (Stone, IAEA, INDC(NDS)-0833, 2021). A site's number counts its element's sites in the structure's order.", "Spin–orbit coupling is left out, which can move the gradients at and beside Pt. In our tests it moved some heavy elements' by next to nothing, and Bi's in Bi₂Se₃ by over half.", "The gradients are those of the magnetic state, whose order, uneven filling of the orbitals or slight distortion can give a site a gradient or an asymmetry that the structure's symmetry forbids. Where it makes a site's atoms differ, the largest is given. An NQR line leaves out the hyperfine field of that order, which would split it.", "The remaining notes are on the crystal's structure and ground state.", "r²SCAN can give a metal moments that are too large, or that the real one lacks, and can choose the wrong order."], "caution": "Some of these results are doubtful; see the notes after them.", "values": {"sites": {"Mn": {"Vzz_1e21_V_per_m2": -1.62, "asymmetry": 0.17, "isotope": "55Mn", "quadrupole_coupling_size_MHz": 12.9, "highest_NQR_line_MHz": 3.85}, "Ni1": {"Vzz_1e21_V_per_m2": 4.58, "asymmetry": 0.15, "isotope": "61Ni", "quadrupole_coupling_size_MHz": 17.9, "highest_NQR_line_MHz": 9.0}, "Ni2": {"Vzz_1e21_V_per_m2": 3.54, "asymmetry": 0.15, "isotope": "61Ni", "quadrupole_coupling_size_MHz": 13.9, "highest_NQR_line_MHz": 6.96}, "Pt1": {"Vzz_1e21_V_per_m2": 5.58, "asymmetry": 0.11, "Vzz_axis": "along b"}, "Pt2": {"Vzz_1e21_V_per_m2": 11.0, "asymmetry": 0.17, "Vzz_axis": "along b"}, "Pt3": {"Vzz_1e21_V_per_m2": 5.05, "asymmetry": 0.32, "Vzz_axis": "along b"}}}, "structure": {"cell": {"a": 2.75, "b": 3.571, "c": 13.681}, "sites": [["Mn", "1a", 0, 0, 0], ["Ni", "2q", 0, 0, 0.2072], ["Ni", "2q", 0, 0, 0.4023], ["Pt", "1h", 0.5, 0.5, 0.5], ["Pt", "2t", 0.5, 0.5, 0.1051], ["Pt", "2t", 0.5, 0.5, 0.303]], "relaxed_in": "r²SCAN", "starting_structure": "a calculated one from the Alexandria database"}, "ground_state": {"method": "r²SCAN", "program": "our DFT code", "energy_above_hull_meV_per_atom": 32, "magnetic_order": "ferrimagnetic", "kind_of_order_is_decided_in_this_method": false}, "notes_on_the_results": {"notes": ["By Löwdin's projections in our DFT code, Pt1's d orbitals hold 9.02 electrons, and dxy + dx²−y² − (dxz + dyz)/2 − dz² is −0.09, with z along the axis of Vzz; Pt2's d orbitals hold 9.07 electrons, and dxy + dx²−y² − (dxz + dyz)/2 − dz² is −0.08, with z along the axis of Vzz; Pt3's d orbitals hold 9.02 electrons, and dxy + dx²−y² − (dxz + dyz)/2 − dz² is −0.09, with z along the axis of Vzz. These counts move charge from anions to cations, so they compare only between sites with like neighbours, and to about 0.03 electron. A positive imbalance makes Vzz more positive, but uneven p orbitals, which aren't counted, often outweigh it.", "The gradient at Pt1, Pt2 and Pt3 is what is left of large parts that cancel.", "The gradient at Ni1 and Ni2 is less sure than the known error says. In our repeats of gradients over 0.3 × 10²¹ V/m² that passed our other checks, our DFT code's and VASP's sizes differed by over a quarter at 17 of 48 sites of Ni, against 4% of the sites of most other elements.", "At Mn, Ni1 and Ni2, a coarser mesh of k-points may change the gradient by up to a quarter, or by 0.04 × 10²¹ V/m² where it is small.", "We haven't compared a gradient at Pt1, Pt2 and Pt3 with measurement, so the known error doesn't cover it.", "The remaining notes are on the crystal's structure and ground state.", "The magnetic order is undecided, since the lowest states are too close to rank with confidence."]}, "run_times": {"this_property": ["Our DFT code, r²SCAN single point with electric field gradients (10 atoms, 3,040 k-points, spin-polarised): 93 s on 16 vCPUs (Intel Xeon).", "Our DFT code, r²SCAN single point with electric field gradients on a coarser k-mesh as a check (10 atoms, 1,440 k-points, spin-polarised): 83 s on 16 vCPUs (Intel Xeon).", "Our DFT code, r²SCAN single point (10 atoms, 660 k-points, spin-polarised): 63 s on 16 vCPUs (AMD EPYC).", "Together these used 64 vCPU-minutes."]}}